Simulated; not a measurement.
{"formula": "Sc2Pd5Cu", "space_group": "Pbam", "property": "optical response and colour of a metal", "method": {"name": "r²SCAN", "program": "dft", "known_error": "In our tests on 21 metals, its reflectance near 633 nm missed the measured one by 4 percentage points in the median, but by 19 to 28 in copper, TiN and AuAl₂, and in an earlier test by 38 in VN."}, "notes": ["The spectrum is that of independent particles, without local fields or spin–orbit coupling. The free electrons' damping isn't calculated, but taken as 0.1 eV. The transitions between bands are smeared by 0.1 eV, and their lifetimes, which would smooth peaks and dips, are left out.", "A reflectance is a flat surface's at normal incidence, and the colour is that of its mirror reflection in daylight. They and ε are means over polarisations. The film is free-standing and has that mean ε, and the sunlight is AM1.5G. The sphere is far smaller than the wavelength, and a value for a range is a mean over photon energy.", "The lowest plasmon is taken as the first energy at which ε₁ rises through zero with an ε₂ under 2, or under 5 if that zero is sharp. The strongest peak of energy loss can lie far higher. Over 8 eV ε₁ often grazes zero, so the plasmon can be many eV wide, and another zero could have counted. Its energy hasn't been tested against measurement."], "values": {"unscreened_plasma_energy_of_free_electrons_eV": 4.14, "polarisation_of_plasmon_and_onset": "none, as they are those of the mean ε", "lowest_plasmon_eV": 9.51, "interband_onset_eV": null, "reflectance_percent": {"450 nm": 69, "550 nm": 61, "633 nm": 56, "650 nm": 56}, "permittivity_at_633_nm": {"ε1": 21, "ε2": 32}, "interband_ε2": {"0.5 eV": 5.0, "0.75 eV": 6.2, "1 eV": 2.6, "1.25 eV": 6.0, "1.5 eV": 18, "2 eV": 32, "3 eV": 15, "5 eV": 7.7}, "colour_CIELAB": {"L*": 82, "a*": -1, "b*": -6, "C*": 6}, "sunlight_absorbed_by_an_opaque_piece_percent": 45, "daylight_through_a_10_nm_film_percent": 10, "width_of_hyperbolic_range_eV": 0.0, "absorption_of_a_small_sphere_in_water_um2_per_um3": {"400 to 700 nm": 8.5, "700 to 1350 nm": 2.1}, "mean_interband_ε2_from_800_to_2500_nm": 7.2}, "structure": {"cell": {"a": 5.549, "b": 11.045, "c": 3.99}, "sites": [["Sc", "4g", 0.2257, 0.13, 0], ["Pd", "2b", 0, 0, 0.5], ["Pd", "4g", 0.2228, 0.3835, 0], ["Pd", "4h", 0.0282, 0.7456, 0.5], ["Cu", "2d", 0, 0.5, 0.5]], "relaxed_in": "r²SCAN", "starting_structure": "a guess, made by putting other elements into another crystal's structure, and relaxing or resizing it with learned potentials"}, "ground_state": {"method": "r²SCAN", "program": "dft", "energy_above_hull_meV_per_atom": 0, "magnetic_order": "none"}, "notes_on_the_results": {"notes": ["The free electrons' plasma energy is 4.14 eV (4.2 along a, 4.1 along b and 4.1 along c). The mean ε₁ first rises through zero at 0.85 eV, but with an ε₂ of 6.3 that is too damped to count as a plasmon. The lowest zero that is sharp, or has little loss, is the plasmon at 9.51 eV.", "Up to 8 eV, the mean ε₂ of the transitions between bands has local peaks of 8.9 at 0.6 eV, 41 at 2.4 eV and 15 at 4.0 eV. It is already over 1 at 0.3 eV, the lowest energy that is looked at, so no onset is given. A clear window, in which it stays under 1 just above the plasmon, is looked for only where the plasmon lies under 5 eV.", "At 633 nm, depending on the polarisation, it reflects 55% along a, 56% along b and 58% along c, a contrast of 2 points by the unrounded values.", "Between 0.5 and 5 eV, a small sphere of it in water absorbs with its most prominent peak at 0.83 eV, where its cross-section for each volume is 12 μm² per μm³ and ε is −1.4 + 6.8i for the polarisation that absorbs most. By 5 eV that cross-section has risen further, to 69. The sphere's plasmon needs ε₁ near −3.5 and a small ε₂.", "From 3.59 eV to 3.78 eV, ε₁ is negative for one polarisation and positive for another. But to count as hyperbolic it has to be larger in size than ε₂ in both, and no such range is 0.05 eV wide. Within that stretch it comes nearest at 3.64 eV, where ε is −1.1 + 13i along a, −1.6 + 14i along b and 0.42 + 13i along c."]}, "run_times": {"this_property": ["r²SCAN single point with independent-particle optics (16 atoms, 240 k-points, 120-point k-mesh for the optics, 277 bands, k·p interpolation between the k-points): 6.7 min on 4 vCPUs (Intel Xeon)."]}}